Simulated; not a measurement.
{"formula": "AgInTe2", "space_group": "I-42d", "property": "point defect", "of": {"defect": "Ho on Ag's site"}, "method": {"name": "HSE06 supercell at one k-point, with the atoms held where r²SCAN+rVV10 left them after a search in PBEsol, and corrected for its size, with the 4f electrons of Ho held in the core, as many as Ho³⁺ has", "program": "VASP 6.6.1, with our DFT code for the band gap and the permittivities, and pydefect 0.10.1 for the correction", "known_error": "This sort of defect wasn't checked systematically, but donors' levels deeper than 0.1 eV were 0.3 eV from measured ones on average, and anion vacancies' 0.5 eV; any level at which the 4f shell of Ho gains or loses an electron is missing, and so is any charge that needs one."}, "notes": ["Charges from +2 to 0 were calculated, in a supercell of 48 atoms whose images lie 12.1 Å apart. There, at one mean-value k-point, away from Γ, VASP relaxed nine defect structures with PBEsol, and then, with r²SCAN+rVV10, the best at each charge that the defect held. A relaxation stops, often at its first step in the second functional, once it is predicted to gain under 4 meV more in the first or 8 meV in the second, and that gain is counted. One that runs out of steps may have up to 50 meV left. The size correction (after Kumagai and Oba) uses a static permittivity of 11.9 to 12.6 by axis.", "Only the nearest neighbours are listed, so longer bonds may be left out.", "A shallow level's depth isn't the hybrid's own, since the model takes its mass and permittivity from the study in r²SCAN.", "The remaining notes are on the crystal's structure and ground state.", "r²SCAN+rVV10 puts Cu's and Ag's filled d levels too high, so such a compound's gap is typically 0.6 to 1.1 eV too narrow, and can close.", "With spin–orbit coupling a gap in r²SCAN+rVV10 is usually too narrow, so it needn't be nearer the real one than the gap without."], "caution": "Some of these results are doubtful; see the notes after them.", "structure": {"cell": {"a": 6.476, "c": 12.758}, "sites": [["Ag", "4a", 0, 0, 0], ["In", "4b", 0, 0, 0.5], ["Te", "8d", 0.2457, 0.25, 0.125]], "relaxed_in": "r²SCAN+rVV10", "starting_structure": "a measured one from the Crystallography Open Database"}, "values": {"host_band_gap_eV": 0.99, "stable_charges": [2, 1, 0], "further_charges_may_be_stable": true, "transition_levels": [{"charges": "+2/+1", "above_valence_band_eV": 0.96, "below_conduction_band_eV": 0.03, "kind": "shallow donor"}, {"charges": "+1/0", "above_valence_band_eV": 0.99, "below_conduction_band_eV": 0.0, "kind": "shallow donor"}]}, "ground_state": {"method": "r²SCAN+rVV10", "program": "our DFT code", "energy_above_hull_meV_per_atom": 0, "magnetic_order": "none"}, "notes_on_the_results": {"notes": ["VASP then ran HSE06 on two of the defect's structures and on the perfect cell, with the atoms held. Those are the states that were stable in r²SCAN or might become so, and the hybrid hasn't tested any other charge. The valence-band top is the perfect cell's highest level, moved by r²SCAN's step from its k-point to the true top, and the gap of 1.0 eV is HSE06's by our DFT code. These values leave out spin–orbit coupling, which narrows the ground state's gap by 0.19 eV.", "As the Fermi level rises through the gap, the defect's charge goes from +2 to +1, then 0. (+2/+1) is shallow: no deeper state of its electron was found, and a hydrogen-like model with a calculated band mass of 0.091 free-electron masses binds it by roughly 0.034 eV. (+1/0) is shallow: no deeper state of its electron was found, and a hydrogen-like model with a calculated band mass of 0.091 free-electron masses binds it by under 0.01 eV. No negative state was found to be stable in the gap.", "Counting from the valence-band top, the study from r²SCAN+rVV10's energies, in the same gap, has (+2/+1) shallow, about 0.034 eV from the conduction-band bottom by a hydrogen-like model; (+1/0) shallow, under 0.01 eV from the conduction-band bottom by a hydrogen-like model.", "At a charge of +2, it has 4 Te at 2.95 Å, where Ag had 4 Te at 2.77 Å.", "The 4f electrons of Ho are held in the core, so any band edge, level or trapping that they would bring is left out. No run was made at a negative charge, since the search stops where PBEsol shows no level of the defect's own for more electrons, so such a state isn't ruled out."]}, "run_times": {"this_property": ["Our DFT code, r²SCAN single point, 2 runs (8 atoms): 7 s (32 k-points) and 9 s (147 k-points) on 4 vCPUs (Intel Xeon 6975P-C).", "Our DFT code, r²SCAN single point with band energies, 3 runs (8 atoms): from 8 s (5×5×5 k-mesh, bands at 3 k-points) to 17 s (5×5×5 k-mesh, bands at 61 k-points) on 4 vCPUs, summing to 37 s.", "Our DFT code, HSE06 single point, 2 runs (8 atoms, 75 k-points): 43 to 45 s each on 16 vCPUs (AMD EPYC).", "Our DFT code, r²SCAN DFPT Γ-point phonons, permittivity and Born charges with their ground state (8 atoms, 147 k-points, 147-point k-mesh for the density and further k-points of its own for the field's response): 68 s on 16 vCPUs (AMD EPYC).", "pydefect, finite-size charge corrections, 11 runs: 2 s each on 4 vCPUs (AMD EPYC), summing to 22 s.", "Its runs, timed or not, include those on the perfect crystal, and the semilocal search for the defect's structures."]}}